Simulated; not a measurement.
{"step": "Ru(C6H6)(tmm)* + O* → Ru(CH2C(CH)CH2)(C6H6)* + OH*", "abbreviations": {"tmm": "trimethylenemethane, C4H6", "C6H6": "benzene, C6H6"}, "face": "Ru(0001)", "about": "Part of a network of reactions for the thermal atomic layer deposition of Ru on itself. The slab was cut from the crystal at rev-vdW-DF2's lattice (a = 2.711, c = 4.276 Å), and is 6.4 Å thick, with its lowest 50% of atoms held. In rev-vdW-DF2's tests of this slab with Cl, CO and an adatom, a finer k-mesh than the energies' moved an energy of adsorption by up to 0.01 eV (0.5%), a wider cell (where the site was the same) by 0.01 eV (0.6%), and more held layers by 0.07 eV (3.3%), where the percentages are of those energies' mean size.", "method": "Plane-wave PAW DFT in our DFT code. rev-vdW-DF2 made the structures and vibrations, from starts that learned potentials proposed, and r²SCAN+rVV10, optB88-vdW and RPBE are single points on those structures. optB88-vdW is close kin to rev-vdW-DF2, so their agreement shows little, and RPBE has no dispersion, so it binds large fragments too weakly. A star marks what is adsorbed. Each fragment is alone in its cell on a clean face, where a film that grows is crowded and rough. Energies are electronic, with no zero-point energy unless they say so. The slab is Ru100, with its lowest 50 atoms held, in a cell of 1.59 nm² by 27.5 Å, with a dipole correction. Its k-mesh is 2×2 shifted for structures and 3×3 shifted for energies, which are extrapolated from a Gaussian smearing of 0.2 eV. Each energy had a search for lower electronic states. rev-vdW-DF2's also tested for a magnet, and the other methods have spin only where it found one. Wavenumbers are with the slab held still, so by the reduced mass the stretch of a bond to one of its atoms is too low, by up to about half where that atom is much the lighter. Reactants and products are each at their lowest found, and apart, from runs that aren't among those timed here. For a metal complex that any cycle doses, a whole silane, H2, O2, O3 and N2O, that is only among the forms in which it lands from the gas. Atoms count as bonded within 1.22 times the sum of their covalent radii plus 0.1 Å, and hollows of different stacking aren't told apart.", "search": "The learned potential PET-MAD began 18 scans and 40 guesses with the bonds half made, and refined the lowest, which it also tried at 24 other places. Another learned potential climbed from 32 copies of the lowest tops. DFT tried 3 of the lowest paths, and a lower one may exist. Moves between sites and conformers are taken to be faster than the step. One calculator jumped between all these structures, which is the likely cause of any warning on its trajectory's energy.", "known_errors": ["Against 15 barriers of small molecules on Ru, Rh, Ir and NiAl, derived from measurements (three are those of functionals that match molecular beams, one of them RPBE), the mean absolute error was 0.41 eV (46% of the mean size) in rev-vdW-DF2, 0.50 (55%) in r²SCAN+rVV10, 0.35 (39%) in optB88-vdW and 0.16 (18%) in RPBE. On average rev-vdW-DF2 put the 7 from the gas 0.56 eV (77%) too low, the 5 splittings on the surface 0.29 eV (31%) too low and the 3 recombinations 0.28 eV (22%) too high. In rev-vdW-DF2, 29 differences between them of over 0.2 eV (0.87 on average) were 58% off, and 86% had the right sign. So rev-vdW-DF2 missed our pass mark (0.2 eV and 25%, with differences under 50% off and 85% right in sign). RPBE met it. Trends between faces are barely tested. No measured case had a halogen, a precursor or a large ligand, or was on Mo or a silicide.", "In all 26 whole reactions that were checked against tabulated enthalpies (of metal halides, carbonyls and RuO₄), all four methods put the way from the gaseous precursor to the film too far uphill, by a mean 1.6 to 1.9 eV a molecule (47% to 57% of the mean size). Their spread doesn't show this error, and how it's shared among the steps is unknown.", "A random 162 steps were searched again on PET-MAD alone, about three times as hard and from another seed. In rev-vdW-DF2 its top was over 0.1 eV lower (about 14% of a typical barrier) in 24, and that much higher in 11. Only 10 of the lower ones were converged saddles that lead to the products, and those were at most 0.5 eV lower.", "As a test of the program alone, VASP made r²SCAN+rVV10 single points on the same structures for 1099 steps of smaller fragments without spin. Its barriers differed from our DFT code's by a mean 0.004 eV (0.6% of their mean size), and by at most 0.03."], "outcome": "The top is a saddle that was converged on DFT's forces, with a negative curvature along its mode. DFT relaxations from its two sides gave the structures before and after it. Those could stop at 0.05 eV/Å, so either may be a shelf and no true minimum.", "top_above_the_reactants_eV": {"rev-vdW-DF2": 1.49, "r²SCAN+rVV10": 1.59, "optB88-vdW": 1.49, "RPBE": 1.28, "range": "0.31 eV, 21% of their mean size (0.10 eV without RPBE)"}, "reaction_energy_eV": {"rev-vdW-DF2": -1.86, "r²SCAN+rVV10": -1.93, "optB88-vdW": -1.84, "RPBE": -1.44, "range": "0.49 eV, 28% of their mean size (0.09 eV without RPBE)", "signs": "agree"}, "rates": {"about": "By transition-state theory, at kT/h over the highest in free energy of the top and the two sides, with no tunnelling, diffusion or count of equivalent paths. Where two fragments meet, a constant is per site, and is to be multiplied by both coverages. The adsorbate's atoms vibrate harmonically on a rigid slab, with imaginary modes and those under 50 cm⁻¹ raised to that, which understates the entropy of what is loosely bound.", "°C": [200, 300, 400], "forward": {"rev-vdW-DF2_zero_point_change_to_the_top_eV": -0.13, "rev-vdW-DF2_prefactor_over_the_top_at_300_°C_per_s": "2.3e+12", "log10_rate_constant_per_s": {"rev-vdW-DF2": [-2.1, 0.4, 2.2], "r²SCAN+rVV10": [-3.2, -0.5, 1.5], "optB88-vdW": [-2.1, 0.4, 2.2], "RPBE": [0.1, 2.2, 3.7], "range": [3.3, 2.7, 2.2], "range_without_RPBE": [1.1, 0.9, 0.7]}}, "backward": {"rev-vdW-DF2_zero_point_change_to_the_top_eV": -0.11, "rev-vdW-DF2_prefactor_over_the_top_at_300_°C_per_s": "6.1e+12", "log10_rate_constant_per_s": {"rev-vdW-DF2": [-21.7, -15.7, -11.5], "r²SCAN+rVV10": [-23.5, -17.2, -12.7], "optB88-vdW": [-21.5, -15.5, -11.3], "RPBE": [-15.0, -10.2, -6.8], "range": [8.5, 7.0, 5.9], "range_without_RPBE": [2.0, 1.7, 1.4]}}}, "in_rev-vdW-DF2": {"apart": {"Ru(C6H6)(tmm)*": "C to 1 Ru (×3)", "O*": "O to 3 Ru", "Ru(CH2C(CH)CH2)(C6H6)*": "Ru to 3 Ru; C to 2 Ru; C to 1 Ru (×3)", "OH*": "O to 3 Ru"}, "along_the_path": {"before": {"eV_against_the_top_on_the_structures_mesh": -1.24, "parting_C6–H7_Å": 1.09, "forming_H7–O24_Å": 3.63, "bonded": "C to 1 Ru (×4); O to 3 Ru"}, "top": {"eV_against_the_top_on_the_structures_mesh": 0.0, "parting_C6–H7_Å": 1.52, "forming_H7–O24_Å": 1.3, "bonded": "C to 1 Ru (×2); H to 1 Ru; O to 3 Ru"}, "after": {"eV_against_the_top_on_the_structures_mesh": -0.86, "parting_C6–H7_Å": 2.86, "forming_H7–O24_Å": 0.99, "bonded": "C to 1 Ru; C to 3 Ru; H to 1 Ru; O to 3 Ru"}}, "at_the_top": {"bonds_to_the_slab_Å": {"C6–Ru(s)": [2.13], "C9–Ru(s)": [2.47], "H11–Ru(s)": [1.98], "O24–Ru(s)": [2.07, 2.08, 2.13]}, "own_bonds_Å": {"Ru1–C2": 2.21, "Ru1–C5": 2.06, "C2–C5": 1.43, "Ru1–C6": 2.29, "C5–C6": 1.48, "Ru1–C9": 2.21, "C5–C9": 1.45, "Ru1–C12": 2.22, "Ru1–C14": 2.21, "C12–C14": 1.42, "Ru1–C16": 2.26, "C14–C16": 1.42, "Ru1–C18": 2.23, "C16–C18": 1.42, "Ru1–C20": 2.26, "C18–C20": 1.42, "Ru1–C22": 2.21, "C12–C22": 1.43, "C20–C22": 1.42}, "bader_charge_e": -0.66, "bader_charges_e": {"Ru1": 0.69, "C2": -0.12, "C5": -0.13, "C6": -0.44, "C9": -0.24, "C12": -0.09, "C14": -0.07, "C16": -0.07, "C18": -0.07, "C20": -0.08, "C22": -0.07, "O24": -0.97}, "work_function_eV": {"clean": 5.29, "with_it": 3.75}, "d_band_centre_of_the_bonded_atoms_when_clean_eV": -1.46, "largest_move_of_a_slab_atom_Å": 0.09, "wavenumbers_cm-1": "1485i 27 35 45 68 70 118 148 192 228 295 309 324 336 340 348 364 377 411 414 442 468 574 592 602 614 673 741 779 812 830 844 849 868 884 900 909 924 928 944 969 970 993 993 995 1000 1068 1129 1129 1138 1159 1256 1281 1315 1363 1372 1421 1425 1437 1481 1485 2593 2896 3032 3090 3097 3099 3101 3112 3118 3121 3121", "structure_Å": "Ru1 0.00 0.00 3.91; C2 1.56 -1.52 3.60; H3 2.59 -1.16 3.72; H4 1.34 -2.49 4.06; C5 0.84 -1.14 2.42; C6 1.10 0.23 1.91; H7 -0.15 1.08 2.00; H8 2.05 0.67 2.28; C9 -0.55 -1.54 2.43; H10 -0.84 -2.50 2.86; H11 -1.36 -0.96 1.90; C12 -0.84 -0.35 5.93; H13 -0.95 -1.31 6.43; C14 -1.87 0.15 5.08; H15 -2.77 -0.44 4.93; C16 -1.72 1.39 4.41; H17 -2.48 1.74 3.71; C18 -0.49 2.09 4.52; H19 -0.33 2.99 3.92; C20 0.55 1.62 5.37; H21 1.49 2.17 5.44; C22 0.38 0.39 6.05; H23 1.20 -0.02 6.64; O24 -1.07 1.74 1.37; Ru(s) 0.39 0.93 0.04; Ru(s) -1.05 -1.46 0.01; Ru(s) -1.03 3.36 0.06; Ru(s) -2.45 0.93 0.05"}}, "notes": ["Ru(C6H6)(tmm)* is taken as it lands from the gas, with no full bond from its Ru to the slab. A form with one may be much lower, and may be the one in which it lands on another face.", "Whatever has over nine atoms other than H is in a wider cell than the rest. Each energy is taken against its own cell's clean slab."], "run_times": ["a search for a fragment's poses with the learned potential PET-MAD (123 atoms): 1,322 s on 16 vCPUs (AMD EPYC).", "a search for a step's saddles with the learned potential PET-MAD (124 atoms): 3,248 s on 16 vCPUs (AMD EPYC).", "rev-vdW-DF2 search for a saddle and its ends in our DFT code, with the learned potential PET-MAD choosing the steps, 2 runs (124 atoms): 1,844 to 4,219 s each on 16 vCPUs (AMD EPYC).", "rev-vdW-DF2 relaxation of a slab in our DFT code (100 atoms): 82 s on 16 vCPUs (AMD EPYC).", "rev-vdW-DF2 single point on a slab in our DFT code, with a search for lower electronic states, 3 runs (100 to 124 atoms): 43 to 1,804 s each on 16 vCPUs (AMD EPYC).", "r²SCAN+rVV10 single point on a slab in our DFT code, with a search for lower electronic states, 2 runs (100 to 124 atoms): 330 to 534 s each on 16 vCPUs (AMD EPYC).", "optB88-vdW single point on a slab in our DFT code, with a search for lower electronic states, 2 runs (100 to 124 atoms): 94 to 221 s each on 16 vCPUs (AMD EPYC).", "RPBE single point on a slab in our DFT code, with a search for lower electronic states, 2 runs (100 to 124 atoms): 73 to 205 s each on 16 vCPUs (AMD EPYC).", "searches for saddles and their ends with a learned potential, and not DFT (124 atoms): 16 s on one shared H100.", "rev-vdW-DF2 force constants of an adsorbate by finite differences in our DFT code, 4 runs (124 atoms): 2,035 to 2,323 s each on 16 vCPUs (AMD EPYC)."]}